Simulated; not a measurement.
{"formula": "SnSi23", "space_group": "Pm-3n", "property": "orbital make-up of the electronic states", "method": {"name": "r²SCAN, with Löwdin's projections of the states", "program": "our DFT code", "known_error": "In our tests on 61 crystals, our DFT code and VASP agreed within 0.05 eV on a centre and 1 point on a share nine times in ten, but another choice of orbitals often changes a share by 10 to 60% of itself, and typically moves a centre by 0.1 eV, or by 0.3 for an early metal's d and 0.7 for a metal's p."}, "notes": ["Our DFT code projects the states on free atoms' orbitals, made orthogonal by Löwdin's method, and our own script averages over energy, so counts and shares are approximate.", "A shell's centre is the mean energy of the middle 80% of its filled states, over all its element's atoms, and its marks are the means around their 10% and 90% points. Its count includes its share of the bonds, so a formally empty shell has one too.", "Energies are from the Fermi level, and states are counted down to −17 eV. A shell may have gaps between its marks, so its centre is a mean and needn't be a level. Weight in a distant band can pull a mark far out, and the centre too.", "Densities of states are of both spins, and are converged to about 5%, except beside narrow peaks and in dips. Those at the Fermi level are averaged over about 0.1 eV, so beside a steep edge they take in its tail.", "The rest of the states lies in shells that aren't named, such as most elements' outer s, or in no orbital, as between the atoms.", "These states are calculated without spin–orbit coupling, which would split Sn 5p.", "The remaining notes are on the crystal's structure and ground state.", "r²SCAN puts grey tin, the reference for Sn, about 0.1 eV per atom too far below white tin, the metal (against the real difference in Mehl et al., arXiv:2010.07168). So a metal's formation energy can be about 0.1 eV too high for each Sn atom, as our fit to measured intermetallics also finds, with a wide scatter. That changes its energy above the hull only where elemental Sn is a competing phase."], "structure": {"cell": {"a": 10.201}, "sites": [["Sn", "2a", 0, 0, 0], ["Si", "6c", 0.25, 0, 0.5], ["Si", "16i", 0.1831, 0.1831, 0.1831], ["Si", "24k", 0, 0.3085, 0.1171]], "relaxed_in": "r²SCAN", "starting_structure": "a calculated one from the Alexandria database"}, "values": {"filled_shells": {"Sn 5s": {"electrons_per_atom": 1.8, "centre_eV": -6.24, "lower_mark_eV": -10.0, "upper_mark_eV": -2.4}, "Sn 5p": {"electrons_per_atom": 1.9, "centre_eV": -3.66, "lower_mark_eV": -11.1, "upper_mark_eV": -0.1}, "Si 3p": {"electrons_per_atom": 2.8, "centre_eV": -3.94, "lower_mark_eV": -9.0, "upper_mark_eV": -1.6}}, "states_at_the_fermi_level_per_eV_per_atom": 0.19, "mean_states_per_eV_per_atom_in_ranges_from_the_fermi_level": {"−1.5 to 0 eV": 0.16, "−0.3 to 0 eV": 0.18, "0 to 0.3 eV": 0.18, "0 to 1.5 eV": 0.23}, "shares_at_the_fermi_level_percent": {"Si 3p": 55, "Sn 5p": 31, "Sn 5s": 1, "the rest": 13}, "states_at_the_fermi_level_per_eV_per_atom_of_its_element": {"Sn 5s": 0.035, "Sn 5p": 1.45, "Si 3p": 0.11}}, "ground_state": {"method": "r²SCAN", "program": "our DFT code", "energy_above_hull_meV_per_atom": 150, "magnetic_order": "none"}, "notes_on_the_results": {"notes": ["Within 1.5 eV of the Fermi level the density of states, per eV and atom and averaged over about 0.1 eV, is highest (0.66) at the lower end of that range. Unaveraged, it is under 0.002, as in a gap or a very light band, from about −1.06 to −0.56 eV.", "The remaining notes are on the crystal's structure and ground state.", "The ground state's Fermi level lies about 0.6 eV above a gap of about 0.5 eV, with 4 electrons between them for every 48 atoms."]}, "run_times": {"this_property": ["Our DFT code, r²SCAN single point with density of states (48 atoms, 4×4×4 k-mesh, 7×7×7 k-mesh for the density of states): 52 s on 16 vCPUs (AMD EPYC)."]}}